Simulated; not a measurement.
{"formula": "FrRbTe5", "space_group": "Cm", "property": "electric field gradients and quadrupole couplings", "method": {"name": "r²SCAN+rVV10", "program": "dft", "known_error": "In our tests on 74 crystals, 83 quadrupole couplings of various elements lay typically 10% from the measured ones, and within 25% four times in five, though small ones can be far off."}, "notes": ["The gradients are for atoms at rest. Vzz is the tensor's principal value of largest size. A coupling is the size of eQVzz/h, for the isotope's tabulated quadrupole moment Q (Stone, IAEA, INDC(NDS)-0833, 2021). A site's number counts its element's sites in the structure's order.", "Spin–orbit coupling is left out, which can move the gradients at and beside Te. In our tests it moved some heavy elements' by next to nothing, and Bi's in Bi₂Se₃ by over half.", "We haven't compared a gradient at Fr with measurement, so the known error doesn't cover it.", "The remaining notes are on the crystal's structure and ground state.", "Nearly all the compounds of Fr from which the hull is built are copies of like elements' compounds, so a missing competing phase is likelier than usual.", "Without spin–orbit coupling, a narrow gap in r²SCAN+rVV10 of a compound of Sb, Te, Hg or Tl can be too wide as well as too narrow."], "caution": "Some of these results are doubtful; see the notes after them.", "structure": {"cell": {"a": 12.064, "b": 9.336, "c": 5.774, "beta": 117.94}, "sites": [["Fr", "2a", 0, 0, 0], ["Rb", "2a", 0.36, 0, 0.718], ["Te", "2a", 0.6794, 0, 0.3612], ["Te", "4b", 0.0899, 0.2693, 0.6036], ["Te", "4b", 0.2745, 0.2637, 0.1271]], "relaxed_in": "r²SCAN+rVV10", "starting_structure": "a guess, made by putting other elements into another crystal's structure, with its cell estimated from like compounds, by learned potentials and a fit to DFT's volumes"}, "values": {"sites": {"Fr": {"Vzz_1e21_V_per_m2": -10.8, "asymmetry": 0.2}, "Rb": {"Vzz_1e21_V_per_m2": -1.75, "asymmetry": 0.09, "Vzz_axis": "at 35° to its shortest bond (to Te)", "isotope": "87Rb", "quadrupole_coupling_size_MHz": 5.65, "highest_NQR_line_MHz": 2.83}, "Te1": {"Vzz_1e21_V_per_m2": -91.7, "asymmetry": 0.05}, "Te2": {"Vzz_1e21_V_per_m2": -61.8, "asymmetry": 0.98}, "Te3": {"Vzz_1e21_V_per_m2": 63.8, "asymmetry": 0.95}}}, "ground_state": {"method": "r²SCAN+rVV10", "program": "dft", "energy_above_hull_meV_per_atom": 8, "magnetic_order": "none"}, "notes_on_the_results": {"notes": ["Where the asymmetry is near 1, Vzz's sign and axis say little."]}, "run_times": {"this_property": ["r²SCAN+rVV10 single point with electric field gradients (7 atoms, 147 k-points): 91 s on 4 vCPUs (Intel Xeon)."]}}